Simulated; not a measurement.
{"material": "amorphous Ge₂₇S₃₀Se₂₈Te₁₅", "family": "selector and phase-change alloys", "design": {"base": "Ge", "second": "Se", "second_percent": 28, "third": "Te", "third_percent": 15, "fourth": "S", "fourth_percent": 30}, "nominal_atomic_percent": {"Ge": 27.0, "S": 30.0, "Se": 28.0, "Te": 15.0}, "method": "One cell of this glass, which learned potentials quenched from the melt and DFT then relaxed. One cell's values scatter about the glass's. The melts were cooled under a load, which was chosen to bring six trial glasses near their measured densities. So fast a quench leaves more disorder than a real glass has, and the composition may really crystallise or unmix. VASP then calculated the cells in r²SCAN+rVV10 at one k-point, without spin. A cell counts as relaxed if no force is over 0.15 eV/Å. A learned potential proposes how the ions follow a strain or a field, and directions in which it slides are pinned. That can leave one cell's modulus a fifth too high. The moduli are Voigt's averages, an upper bound. Neighbours are counted within 0.4 Å of the sum of their covalent radii but not across four-membered rings, and their means are over the atoms. The mean bond length averages each kind of bond's median. The formation energy is from the elements' crystals and molecules, whose runs had their own cutoff and k-meshes, with no correction. The electrons' responses are plain r²SCAN's. The spectrum is of independent electrons on a finer mesh, with the empty bands raised by HSE06's shift. Tauc's line is fitted where α is 100,000 to 400,000 per cm. The index is at 1550 nm, from that spectrum alone. The index leaves out the defects' absorption, below the Tauc gap or under 0.25 eV in r²SCAN. A nearly gapless cell's index can be a fifth from the others'.", "check_against_measurements": {"summary": "Against measurements on chalcogenide films and glasses, this method's mean error, and its root-mean-square error in a change, were: density 3% low and 4% (32 cases, and 1 with no value); Young's modulus 14% low and 20% (32 cases); index 7% high and 11% (18 cases); dielectric constant κ 4% high and 24% (8 cases, and 2 with no value); Tauc gap 22% low and 29% (27 cases). Over amorphous materials of all sorts, they were 1% high and 2% for 50 bond lengths, and 1% high and 13% for 53 coordination numbers. Between like materials the Tauc gap did no better than predicting no change. There were too few cases to judge dielectric constant κ. No formation energy or thermal conductivity was compared.", "properties": {"density": {"bar": "met", "least_change_taken_as_resolved": "10%"}, "Young's modulus": {"bar": "missed, with an error in a change of 20%, against a bar of 13% and 44% for predicting no change", "least_change_taken_as_resolved": "22%"}, "refractive index": {"bar": "missed, with an error in a change of 11%, against a bar of 3.5% and 22% for predicting no change", "least_change_taken_as_resolved": "13%"}, "mean bond length": {"bar": "missed, with an error in a change of 2.7% among films, against a bar of 2% and 22% for predicting no change", "least_change_taken_as_resolved": "4%"}, "mean coordination number": {"bar": "missed, with an error in a change of 13% (15% among films), against a bar of 10% and 69% for predicting no change", "least_change_taken_as_resolved": "17%"}}, "failed": {"Tauc gap, between like materials": "an error in a change of 29%, against a bar of 9% and 24% for predicting no change"}}, "atoms_in_the_cell": {"Ge": 27, "S": 30, "Se": 28, "Te": 15}, "density_g_per_cm3": 3.89, "youngs_modulus_gpa": 16.638, "mean_coordination": 2.54, "mean_bond_length_angstrom": 2.357, "formation_energy_ev_per_atom": -0.19, "static_dielectric_constant": 8.641, "refractive_index": 2.496, "tauc_gap_ev": 1.517, "bulk_modulus_gpa": 12.595, "shear_modulus_gpa": 6.5, "electronic_dielectric_constant": 6.21, "hse06_gap_between_levels_at_gamma_ev": 1.235, "failures": [], "structure_from_the_learned_potential": {"cubic_cell_side_angstrom": 14.372, "positions_angstrom": {"Ge": [[12.461, 11.994, 9.027], [4.592, 8.356, 0.301], [8.812, 11.119, 8.764], [7.761, 12.74, 3.996], [11.402, 6.41, 4.946], [13.12, 0.432, 11.435], [7.131, 1.427, 2.318], [7.586, 5.887, 13.896], [3.324, 6.042, 7.215], [14.353, 5.073, 6.651], [0.131, 11.346, 2.614], [4.194, 8.988, 11.274], [11.514, 3.052, 5.477], [12.675, 7.173, 12.861], [10.899, 9.544, 11.028], [10.771, 8.666, 7.33], [1.876, 7.023, 12.84], [6.812, 9.225, 2.998], [9.076, 13.179, 0.865], [2.12, 2.795, 2.583], [12.708, 12.866, 0.125], [0.796, 0.169, 1.914], [9.069, 7.439, 2.352], [14.317, 4.878, 0.593], [9.126, 1.347, 5.235], [0.485, 11.418, 6.002], [12.526, 3.29, 12.537]], "S": [[13.576, 12.321, 4.428], [13.436, 3.044, 6.57], [10.492, 12.479, 8.091], [8.272, 9.252, 1.307], [9.692, 12.51, 2.895], [1.816, 12.568, 1.806], [2.363, 8.21, 0.283], [5.49, 9.564, 13.022], [14.139, 13.347, 12.854], [0.859, 9.359, 3.315], [13.08, 10.836, 1.007], [4.851, 4.777, 8.284], [8.509, 9.24, 7.697], [12.82, 3.261, 0.374], [1.996, 12.636, 7.098], [7.776, 2.653, 4.043], [12.946, 0.035, 1.696], [11.08, 8.722, 13.097], [11.281, 4.503, 3.816], [12.497, 11.118, 11.046], [8.132, 13.861, 5.894], [3.646, 6.842, 11.538], [11.233, 7.947, 9.596], [7.817, 3.672, 13.488], [1.032, 1.281, 3.831], [8.811, 1.05, 0.891], [10.642, 12.652, 13.719], [9.401, 5.824, 0.867], [1.919, 10.027, 4.942], [14.289, 2.348, 11.452]], "Se": [[5.457, 6.156, 0.603], [5.939, 13.806, 2.884], [13.775, 10.383, 7.82], [4.637, 9.687, 2.272], [11.018, 8.198, 3.426], [7.303, 7.08, 3.884], [0.145, 5.532, 8.937], [13.596, 14.074, 9.205], [5.761, 8.851, 9.502], [4.784, 7.522, 6.045], [13.231, 6.96, 0.768], [9.676, 2.814, 6.997], [7.253, 12.025, 0.012], [13.668, 6.95, 5.401], [0.134, 8.117, 11.666], [11.731, 5.332, 11.656], [2.004, 1.647, 0.503], [2.463, 10.535, 10.871], [1.014, 4.89, 2.679], [5.583, 3.018, 1.425], [7.136, 10.656, 4.867], [2.164, 4.596, 5.771], [4.332, 3.197, 3.417], [1.488, 4.72, 13.164], [10.069, 6.322, 6.83], [6.743, 12.162, 8.238], [8.816, 10.715, 11.102], [11.272, 0.997, 4.345]], "Te": [[7.21, 13.437, 12.111], [2.999, 0.086, 11.697], [7.723, 7.231, 11.639], [5.314, 0.722, 13.172], [3.71, 13.021, 5.382], [3.698, 3.186, 9.702], [1.659, 7.576, 8.433], [6.694, 3.323, 11.359], [10.808, 1.431, 12.026], [4.205, 9.464, 7.548], [4.574, 1.038, 6.465], [4.129, 12.505, 10.194], [6.616, 0.119, 9.265], [2.371, 1.471, 8.018], [8.363, 5.133, 10.032]]}}, "structure_relaxed_by_dft": {"cubic_cell_side_angstrom": 14.436, "positions_angstrom": {"Ge": [[12.584, 12.057, 9.106], [4.599, 8.37, 0.301], [8.944, 11.218, 8.818], [7.825, 12.751, 3.969], [11.423, 6.496, 4.94], [13.25, 0.435, 11.529], [7.19, 1.42, 2.359], [7.557, 5.876, 13.98], [3.348, 6.07, 7.281], [14.391, 5.216, 6.66], [0.119, 11.415, 2.635], [4.284, 8.884, 11.336], [11.52, 3.13, 5.529], [12.751, 7.224, 12.936], [10.961, 9.595, 11.094], [10.876, 8.74, 7.414], [1.873, 7.045, 12.901], [6.823, 9.275, 2.971], [9.134, 13.344, 0.817], [2.094, 2.818, 2.649], [12.747, 12.956, 0.157], [0.732, 0.192, 1.972], [9.087, 7.485, 2.303], [14.372, 4.908, 0.627], [9.177, 1.322, 5.295], [0.535, 11.397, 6.03], [12.656, 3.327, 12.611]], "S": [[13.683, 12.373, 4.492], [13.43, 3.184, 6.645], [10.63, 12.567, 8.115], [8.254, 9.297, 1.248], [9.689, 12.448, 2.783], [1.779, 12.669, 1.809], [2.366, 8.242, 0.283], [5.538, 9.554, 13.094], [14.228, 13.419, 12.988], [0.846, 9.399, 3.262], [13.078, 10.922, 1.062], [4.85, 4.748, 8.327], [8.606, 9.356, 7.724], [12.853, 3.296, 0.398], [2.171, 12.503, 7.103], [7.775, 2.616, 4.129], [12.948, 0.04, 1.764], [11.158, 8.782, 13.175], [11.263, 4.557, 3.843], [12.61, 11.133, 11.111], [8.229, 13.838, 5.9], [3.655, 6.764, 11.622], [11.234, 7.955, 9.691], [7.694, 3.648, 13.562], [0.97, 1.302, 3.896], [8.998, 1.139, 1.065], [10.696, 12.765, 13.764], [9.407, 5.823, 0.868], [1.891, 9.958, 4.928], [14.431, 2.351, 11.574]], "Se": [[5.452, 6.183, 0.65], [6.032, 13.822, 2.837], [13.894, 10.436, 7.902], [4.646, 9.746, 2.26], [11.031, 8.265, 3.386], [7.338, 7.137, 3.868], [0.129, 5.696, 8.936], [13.79, 14.097, 9.323], [5.87, 8.795, 9.578], [4.864, 7.497, 6.11], [13.292, 6.998, 0.784], [9.672, 2.829, 7.046], [7.322, 12.346, 14.088], [13.693, 7.058, 5.356], [0.144, 8.171, 11.742], [11.87, 5.359, 11.714], [1.876, 1.719, 0.546], [2.507, 10.4, 10.982], [1.027, 4.932, 2.717], [5.594, 2.99, 1.48], [7.198, 10.676, 4.854], [2.13, 4.723, 5.767], [4.323, 3.112, 3.492], [1.458, 4.746, 13.249], [10.11, 6.414, 6.847], [6.78, 12.135, 8.305], [8.944, 10.866, 11.154], [11.342, 1.036, 4.427]], "Te": [[7.087, 14.29, 12.422], [2.83, 14.431, 11.477], [7.795, 7.216, 11.743], [4.72, 0.805, 13.412], [3.854, 12.839, 5.364], [3.706, 2.97, 9.54], [1.734, 7.685, 8.484], [6.614, 3.439, 11.402], [10.936, 1.477, 12.046], [4.362, 9.466, 7.594], [4.931, 0.726, 6.462], [4.127, 12.359, 10.32], [6.33, 0.108, 9.027], [2.534, 1.468, 7.595], [8.471, 5.07, 10.177]]}}, "run_times": ["melt and quench on a learned NEP in LAMMPS, and an anneal on PET-MAD-S 1.6, 6 runs (100 atoms): 713 to 1,159 s each on 4 vCPUs (AMD EPYC, Intel Xeon).", "r²SCAN+rVV10 relaxation in VASP, 6 runs (100 atoms): 582 to 1,425 s each on 16 vCPUs (AMD EPYC, Intel Xeon).", "r²SCAN response to a field in VASP, 4 runs (100 atoms): 1,890 to 3,670 s each on 16 vCPUs (AMD EPYC, Intel Xeon).", "r²SCAN+rVV10 force constants in VASP, 4 runs (100 atoms): 702 to 791 s each on 16 vCPUs (AMD EPYC, Intel Xeon).", "r²SCAN+rVV10 elastic constants in VASP, 6 runs (100 atoms): 778 to 1,874 s each on 16 vCPUs (AMD EPYC, Intel Xeon).", "HSE06 levels in VASP, 4 runs (100 atoms): 182 to 239 s each on 16 vCPUs (AMD EPYC).", "r²SCAN optical spectrum in VASP, 4 runs (100 atoms): 475 to 1,326 s each on 16 vCPUs (AMD EPYC, Intel Xeon)."]}